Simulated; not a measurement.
{"formula": "MgCuP", "space_group": "P-62m", "property": "optical response and colour of a metal", "method": {"name": "r²SCAN", "program": "dft", "known_error": "In our tests on 21 metals, its reflectance near 633 nm missed the measured one by 4 percentage points in the median, but by 19 to 28 in copper, TiN and AuAl₂, and in an earlier test by 38 in VN."}, "notes": ["The spectrum is that of independent particles, without local fields or spin–orbit coupling. The free electrons' damping isn't calculated, but taken as 0.1 eV. The transitions between bands are smeared by 0.1 eV, and their lifetimes, which would smooth peaks and dips, are left out.", "A reflectance is a flat surface's at normal incidence, and the colour is that of its mirror reflection in daylight. They and ε are means over polarisations. The film is free-standing and has that mean ε, and the sunlight is AM1.5G. The sphere is far smaller than the wavelength, and a value for a range is a mean over photon energy.", "r²SCAN puts the filled d bands of Cu too high, so any transitions from them begin too low, in a true metal by some tenths of an eV."], "caution": "Some of these results are doubtful; see the notes after them.", "structure": {"cell": {"a": 6.315, "c": 3.8}, "sites": [["Mg", "3f", 0.4115, 0, 0], ["Cu", "3g", 0.7492, 0, 0.5], ["P", "1a", 0, 0, 0], ["P", "2d", "1/3", "2/3", 0.5]], "relaxed_in": "r²SCAN", "starting_structure": "a calculated one from the Open Quantum Materials Database"}, "values": {"unscreened_plasma_energy_of_free_electrons_eV": null, "polarisation_of_plasmon_and_onset": "none, as they are those of the mean ε", "lowest_plasmon_eV": null, "interband_onset_eV": 1.49, "reflectance_percent": {"450 nm": 52, "550 nm": 47, "633 nm": 43, "650 nm": 42}, "permittivity_at_633_nm": {"ε1": 23, "ε2": 2.9}, "interband_ε2": {"0.5 eV": 0.04, "0.75 eV": 0.07, "1 eV": 0.3, "1.25 eV": 0.56, "1.5 eV": 1.0, "2 eV": 3.3, "3 eV": 23, "5 eV": 11}, "colour_CIELAB": {"L*": 74, "a*": -3, "b*": -5, "C*": 6}, "sunlight_absorbed_by_an_opaque_piece_percent": 58, "daylight_through_a_10_nm_film_percent": 26, "width_of_hyperbolic_range_eV": 0.0, "absorption_of_a_small_sphere_in_water_um2_per_um3": {"400 to 700 nm": 4.6, "700 to 1350 nm": 0.28}, "mean_interband_ε2_from_800_to_2500_nm": 0.4}, "ground_state": {"method": "r²SCAN", "program": "dft", "energy_above_hull_meV_per_atom": 9, "magnetic_order": "none"}, "notes_on_the_results": {"notes": ["In this method it is a semimetal, whose few free carriers depend on how the Fermi level is smeared. Their plasma energy comes out about 0.3 eV (0.3 across c and 0.4 along c), which is too rough to count as a value, and the plasmon gets none either.", "Up to 8 eV, the mean ε₂ of the transitions between bands has local peaks of 25 at 2.7 eV and 19 at 4.3 eV. It first reaches 1 at 1.49 eV.", "The absorption of a small sphere of it in water has no strong, clear peak between 0.5 and 5 eV, but rises to 50 μm² per μm³ by 5 eV. The sphere's plasmon needs ε₁ near −3.5 and a small ε₂.", "From 4.25 eV to 4.43 eV, ε₁ is negative for one polarisation and positive for another. But to count as hyperbolic it has to be larger in size than ε₂ in both, and no such range is 0.05 eV wide. Within that stretch it comes nearest at 4.37 eV, where ε is −1.4 + 16i across c and 2.2 + 23i along c.", "The remaining notes are on the crystal's structure and ground state.", "The crystal lies 9 meV per atom above another structure of this formula, one from the Materials Project in space group Pnma.", "The ground state's bands, in r²SCAN, touch or overlap only slightly, and that functional can close a real gap."]}, "run_times": {"this_property": ["r²SCAN single point with independent-particle optics (9 atoms, 324 k-points, 92 bands, k·p interpolation between the k-points): 49 s on 4 vCPUs (AMD EPYC)."]}}